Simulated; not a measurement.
{"material": "A free film of β (C2/m) Ga2O3 with (001) faces, 6 layers of cations thick, in a 2×1 cell, at its crystal's own lattice, with 5 × (H2O taken up) on each face of the cell", "series": ["A free film of β (C2/m) Ga2O3 with (001) faces, 6 layers of cations thick, in a 2×1 cell, at its crystal's own lattice, with n × (H2O taken up) on each face of the cell. What changes is the number n.", "A free film of β (C2/m) Ga2O3 with (001) faces, 6 layers of cations thick, in a 2×1 cell, at its crystal's own lattice, with both faces ended alike. What changes is the ending."], "method": "Plane-wave PAW DFT in VASP 6.6.1, with static nuclei and a 600 eV cutoff, on a neutral periodic film of Ga24O46H20 with 14 Å of vacuum and a dipole correction. It was cut from the crystal's r²SCAN+rVV10 structure (indexed on a cell of 12.246, 3.042 and 5.813 Å at 90.0°, 103.8° and 90.0°), with a face of 6.084 × 6.309 Å at 76.0°. Energies are on a 3×3 k-mesh. Levels are on a 3×4 one with Γ, which can miss a band's edge, and so are HSE06's energies, as differences from r²SCAN+rVV10's. One-shot HSE06 is HSE06's energy and levels on r²SCAN+rVV10's orbitals, without self-consistency. There is no vibrational energy, substrate or electrode. The learned potential PET-MAD, with an electrostatic term of ours, relaxed 1494 arrangements of a face on 2 cuts of the crystal, with the inside held, and then 64 whole films. It also relaxed 7 starts made from the forms that like films take at another thickness or strain, in a smaller cell or in a like compound. With steps from PET-MAD, r²SCAN+rVV10 relaxed 6 structures, and this is the lowest that keeps the phase. The others ended +0.03, +0.04, +0.07, +0.09 and +0.14 eV from it. No larger cell was searched, and no other phase unless this film or a like one fell into it. Its cations were cut only as they can be in the face's smallest cell. Every atom was free, with no symmetry. The other functionals' values are single points on that structure and on its crystal's. By our own marks, a film keeps its phase if at most a twentieth of its middle layers' bonds break, as few are new, and as vectors they lie within 0.35 Å of the crystal's on average. A bond that moves by over 1.2 Å counts as broken.", "known_errors": ["r²SCAN+rVV10's adsorption energies of water, with no vibrations, against 10 heats measured on oxides' powders: 39% off on average (our mark is 25%), and 10 are too large in size; the changes between them are 59% off (mark 50%), and 26 of 33 go the right way. This missed our marks.", "r²SCAN+rVV10's adsorption energies of water and ammonia, with no vibrations, against 6 from thermal desorption off single faces of TiO2 and MgO: 24% off on average (our mark is 25%), and 5 are too large in size; the changes between them are 40% off (mark 50%), and 6 of 6 go the right way. This met our marks.", "r²SCAN+rVV10's surface energies with water, against 7 measured on powders: 62% off on average (our mark is 25%), and 0 are too large in size; the changes between them are 92% off (mark 50%), and 13 of 17 go the right way. This missed our marks.", "The crystals' ionisation energies in HSE06, one-shot or self-consistent, against 9 from photoemission on oxides and GaN: 7% off on average (our mark is 10%), and 3 are too large in size; the changes between them are 71% off (mark 50%), and 24 of 27 go the right way. This missed our marks.", "A search with twice the effort, from another seed, found a lower form, by over 0.02 J/m², in 3 of 34 films with an ending or moved ions that keep their phase. The largest gain was 0.09 J/m², or 8% of their mean surface energy.", "The records give the forms so found, but a film with no such start may have missed as much.", "With hydrogen on the faces, the levels depend on which of several nearly tied arrangements is lowest. In 33 of our first 94 watered films with several forms, those within 0.1 eV of each other differed by over 0.5 eV in the vacuum's step, and by up to 1.9 eV, or 30% of an ionisation energy.", "In PBEsol, Quantum ESPRESSO's energies for each area differ from VASP's by 1.1% on average, in 82 of our bare films.", "On average over the 11 of our bare Ga2O3 films that had both, one-shot HSE06 differs from self-consistent HSE06 by 0.3% in the energy for each area, +0.09 eV (+1.2%) in the ionisation energy and +0.02 eV (+0.5%) in the gap."], "doubts": ["Some of these results are doubtful; see the notes after them."], "thickness_at_the_crystal's_density_nm": 1.69, "r²SCAN+rVV10_phase": "Of the 52 bonds that its middle has as cut, it has broken 0, and it has made 0 new. As vectors they lie 0.00 Å from the crystal's. The coordination there is 4.9. So it keeps its phase.", "energies": {"about": "The film's energy over that of its crystal and the gases, for the area of its two faces, so it's their mean. The cell takes up 10 H2O, as free molecules at 0 K.", "surface_energy_J_per_m2": {"r²SCAN+rVV10": -1.11, "r²SCAN": -1.053, "PBEsol": -1.221, "LDA": -1.785, "one-shot HSE06": -0.875}, "the_compound's_usual_phase": "β (C2/m)", "the_film's_energy_over_that_phase's_crystal_and_the_gases_meV_per_cation": {"r²SCAN+rVV10": -215.0, "r²SCAN": -204.1, "PBEsol": -236.5, "LDA": -345.8, "one-shot HSE06": -169.6}, "coverage": "13.42 × (H2O taken up) per nm²", "energy_of_the_change_from_the_bare_film_eV": {"for": "each (H2O taken up)", "r²SCAN+rVV10": -1.257, "r²SCAN": -1.122, "PBEsol": -1.14, "LDA": -1.503, "one-shot HSE06": -0.95, "methods_agree_on_the_sign": "yes"}}, "r²SCAN+rVV10_stress": {"about": "The film's stress beyond its crystal's, as the mean of its two faces. It's positive where a face would shrink, and x is along the cell's first axis.", "surface_stress_N_per_m": {"xx": -0.65, "yy": -0.02, "xy": -0.27}}, "levels_eV": {"the_top's_vacuum_over_the_bottom's": {"r²SCAN+rVV10": 0.0, "r²SCAN": 0.0, "PBEsol": 0.0, "LDA": 0.0}, "about_the_edges": "Against the vacuum beside each face. The film's own edges are its last filled and first empty levels, wherever in the film they lie. The crystal's edges are those of the bulk, placed by the mean potential at the middle layers' cations, so they leave out surface states and confinement.", "the_film's_own_edges": {"r²SCAN+rVV10": {"top": {"ionisation_energy": 8.2, "electron_affinity": 4.99}, "bottom": {"ionisation_energy": 8.21, "electron_affinity": 5.0}, "gap": 3.21}, "one-shot HSE06": {"top": {"ionisation_energy": 9.1, "electron_affinity": 4.67}, "bottom": {"ionisation_energy": 9.1, "electron_affinity": 4.67}, "gap": 4.43}}, "the_crystal's_edges": {"r²SCAN+rVV10": {"top": {"ionisation_energy": 8.24, "electron_affinity": 5.29}, "bottom": {"ionisation_energy": 8.24, "electron_affinity": 5.3}, "gap": 2.94}, "one-shot HSE06": {"top": {"ionisation_energy": 9.08, "electron_affinity": 4.96}, "bottom": {"ionisation_energy": 9.09, "electron_affinity": 4.97}, "gap": 4.12}}, "change_in_the_crystal's_ionisation_energy_from_the_bare_film_as_the_faces'_mean": {"r²SCAN+rVV10": -0.23, "one-shot HSE06": -0.24, "methods_agree_on_the_sign": "yes"}}, "r²SCAN+rVV10_structure": {"about": "Coordinations are Hoppe's effective ones, with their weighted bond lengths. An anion's charge is Bader's, with its hydrogens'. A face's anions are those down to 1.2 Å under its outer layer of cations.", "space_group_within_0.05_A": "P-1", "its_cut_leaves_two_like_faces": true, "the_crystal": {"coordination": 4.9, "bond_A": 1.931, "bader_charge_e": 1.95, "anions": ["8 O on 3 cations at 1.89 Å, -1.30 e", "4 O on 4 cations at 2.01 Å, -1.31 e"]}, "layers_of_cations_from_the_top": {"coordination": [4.9, 4.9, 4.9, 4.9, 4.9, 4.9], "bond_A": [1.93, 1.93, 1.93, 1.93, 1.93, 1.93], "bader_charge_e": [1.95, 1.95, 1.95, 1.95, 1.96, 1.95]}, "spacings_between_them_A": [2.721, 2.931, 2.71, 2.931, 2.721], "their_changes_from_the_crystal's_percent": [0.2, 0.0, -0.2, 0.0, 0.2], "each_face's_anions_and_any_foreign_ones_inside": {"top": ["2 O on 3 cations at 1.88 Å, -1.30 e", "2 O on 4 cations at 2.01 Å, -1.31 e", "2 OH on 1 cation at 1.84 Å, -0.64 e", "2 OH on 2 cations at 1.94 Å, -0.66 e", "3 OH2 on 0 cations, +0.01 e"], "bottom": ["2 O on 3 cations at 1.88 Å, -1.30 e", "2 O on 4 cations at 2.01 Å, -1.31 e", "2 OH on 1 cation at 1.84 Å, -0.64 e", "2 OH on 2 cations at 1.94 Å, -0.66 e", "3 OH2 on 0 cations, +0.00 e"]}, "cell_A": [[6.084, 0.0, 0.0], [1.521, 6.123, 0.0], [0.0, 0.0, 36.5]], "fractional_positions": {"O": "0.7417 0.9593 0.8082; 0.0891 0.6968 0.7773; 0.5278 0.6762 0.7763; 0.7047 0.2695 0.7499; 0.1574 0.2762 0.7490; 0.5240 0.8956 0.7141; 0.0281 0.8914 0.7131; 0.3739 0.5177 0.6948; 0.8704 0.5206 0.6937; 0.7153 0.1390 0.6643; 0.2159 0.1399 0.6641; 0.5496 0.8021 0.6447; 0.0507 0.8020 0.6444; 0.3941 0.4244 0.6172; 0.8943 0.4235 0.6170; 0.7371 0.0523 0.5943; 0.2376 0.0525 0.5942; 0.5841 0.6645 0.5602; 0.0840 0.6646 0.5601; 0.4270 0.2933 0.5378; 0.9270 0.2930 0.5377; 0.7717 0.9133 0.5096; 0.2719 0.9133 0.5096; 0.1058 0.5770 0.4903; 0.6059 0.5770 0.4903; 0.4507 0.1972 0.4622; 0.9506 0.1969 0.4621; 0.2938 0.8254 0.4398; 0.7937 0.8255 0.4397; 0.1405 0.4374 0.4057; 0.6410 0.4375 0.4056; 0.4835 0.0663 0.3829; 0.9837 0.0654 0.3826; 0.3276 0.6876 0.3554; 0.8286 0.6876 0.3551; 0.1624 0.3497 0.3358; 0.6631 0.3507 0.3356; 0.5082 0.9689 0.3062; 0.0048 0.9719 0.3052; 0.3504 0.5977 0.2867; 0.8544 0.5938 0.2858; 0.2219 0.2123 0.2508; 0.6747 0.2195 0.2500; 0.8529 0.8129 0.2236; 0.2919 0.7911 0.2225; 0.6401 0.5285 0.1918", "H": "0.6419 0.8630 0.8029; 0.9622 0.7845 0.7926; 0.7054 0.0713 0.7893; 0.3659 0.6834 0.7806; 0.0807 0.5449 0.7749; 0.5979 0.5213 0.7708; 0.2920 0.1675 0.7557; 0.8690 0.2394 0.7537; 0.5372 0.8132 0.7377; 0.0472 0.8196 0.7377; 0.8419 0.6760 0.2622; 0.3320 0.6690 0.2622; 0.5105 0.2491 0.2461; 0.0873 0.3207 0.2440; 0.7829 0.9678 0.2291; 0.3004 0.9428 0.2249; 0.0148 0.8053 0.2193; 0.6758 0.4171 0.2108; 0.4191 0.7032 0.2073; 0.7395 0.6252 0.1971", "Ga": "0.6646 0.3511 0.7016; 0.1618 0.3552 0.7007; 0.7921 0.8289 0.6829; 0.2937 0.8269 0.6824; 0.4722 0.1126 0.6261; 0.9727 0.1118 0.6261; 0.6039 0.5856 0.6087; 0.1037 0.5855 0.6086; 0.7177 0.1300 0.5457; 0.2178 0.1301 0.5456; 0.8489 0.6045 0.5285; 0.3491 0.6046 0.5285; 0.0286 0.8856 0.4714; 0.5288 0.8858 0.4714; 0.1598 0.3601 0.4542; 0.6599 0.3602 0.4542; 0.2741 0.9042 0.3913; 0.7738 0.9042 0.3911; 0.4056 0.3779 0.3738; 0.9061 0.3771 0.3738; 0.0847 0.6626 0.3174; 0.5863 0.6607 0.3170; 0.2169 0.1345 0.2992; 0.7140 0.1384 0.2983"}}, "notes_on_the_results": {"doubts": ["The bare film that its change counts from lies on another cut of the crystal, so that change includes rearranging the film from one cut to the other.", "Some of its molecules are on no cation, and can turn at little cost, so its levels and the vacuum's step are those of just one of many nearly tied arrangements."]}, "run_times": ["a crystal's r²SCAN+rVV10 relaxation in VASP, with steps from PET-MAD (10 atoms): 616 s on 16 vCPUs (AMD EPYC).", "a search of the faces with the learned potential PET-MAD, 7 runs (30 to 90 atoms): 89 to 1,109 s each on 16 vCPUs (AMD EPYC, Intel Xeon).", "a film's r²SCAN+rVV10 relaxation in VASP, with steps from PET-MAD, 4 runs (30 atoms): 316 to 774 s each on 16 vCPUs (AMD EPYC, Intel Xeon).", "a film's r²SCAN+rVV10 relaxation in VASP, with steps from PET-MAD, 6 runs (90 atoms): 675 to 1,720 s each on 32 vCPUs (AMD EPYC, Intel Xeon).", "relaxations with the learned potential PET-MAD, 7 runs (30 to 90 atoms): 16 to 53 s each on 8 vCPUs (AMD EPYC, Intel Xeon).", "a film's single points in VASP, in r²SCAN+rVV10, r²SCAN, PBEsol and the LDA, with Bader's charges by critic2 (90 atoms): 2,754 s on 32 vCPUs (AMD EPYC).", "a film's one-shot HSE06 single point in VASP, after one in r²SCAN+rVV10 (90 atoms): 3,531 s on 32 vCPUs (AMD EPYC).", "a crystal's single points in VASP, in r²SCAN+rVV10, r²SCAN, PBEsol and the LDA, with Bader's charges by critic2, 2 runs (10 to 20 atoms): 281 to 655 s each on 16 vCPUs (AMD EPYC, Intel Xeon).", "a crystal's one-shot HSE06 single point in VASP, after one in r²SCAN+rVV10, 3 runs (10 to 20 atoms): 401 to 800 s each on 16 vCPUs (AMD EPYC).", "a film's single points in VASP, in r²SCAN+rVV10, r²SCAN, PBEsol and the LDA, with Bader's charges by critic2 (30 atoms): 1,220 s on 16 vCPUs (Intel Xeon).", "a film's one-shot HSE06 single point in VASP, after one in r²SCAN+rVV10 (30 atoms): 635 s on 16 vCPUs (AMD EPYC).", "a crystal's single points in VASP, in r²SCAN+rVV10, r²SCAN, PBEsol and the LDA, with Bader's charges by critic2 (10 atoms): 252 s on 8 vCPUs (AMD EPYC).", "a molecule's r²SCAN+rVV10 relaxation in VASP, and its single points in the other functionals (3 atoms): 457 s on 16 vCPUs (AMD EPYC)."]}